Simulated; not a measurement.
{"material": "amorphous SiO₂/largely crystalline HfO₂ with an oxide layer of 50% Dy and 50% Ga", "family": "dipole layers between amorphous silica and largely crystalline hafnia", "design": {"dopant": "Ga", "codopant": "Dy", "share": 50}, "added_cations_1e14_per_cm2": {"Dy": 3.63, "Ga": 3.63}, "method": "Learned potentials made this structure. NEP89 quenched the two films, and PET-MAD relaxed them, and then, with every mass set to 25 u, melted the middle of the stack at 5000 K, held it at 3200 K for 4.5 ps, cooled it to 1400 K in 9 ps and then to 100 K, and relaxed it. r²SCAN in our DFT code at 500 eV (PAW, Γ point, dipole correction) then relaxed it for up to 12 steps, towards 0.12 eV/Å. Atoms tagged 0 stayed where the potentials put them, and those tagged 2 moved as one body. The undoped stacks' and crystalline oxides' values were calculated beforehand in our DFT code, with the same PAW files. A threshold shift is the vacuum step of a blank, which is the same stack with a layer of HfO₂, less this stack's. The learned potential is poor for open 4f shells, so it melted Y in place of Dy, and only the DFT relaxation tells the two apart. There Dy is trivalent, with its 4f electrons held in the core, so their levels are left out of the gap.", "check_against_measurements": "This method missed its check: for six elements, differences between mean shifts were 0.32 V off, where 0.25 was allowed and predicting no change gives 0.44. That supports a large change's direction, and not its size. The other quantities are unchecked. Measured with Dy alone, in other stacks: about −0.25 V from a 1 nm cap, of which an unknown share reached the interface (Van Elshocht et al., Journal of Vacuum Science and Technology B 27, 209, 2009). No measured shift was compared for Ga.", "limits": "There is no silicon channel, gate metal or fixed charge, and the layer was put at the interface by hand. The potentials have no explicit long-range electrostatics. PET-MAD's energies favour large dipoles more than r²SCAN's do, so it probably exaggerates differences between layers. The slab's free faces can set its gap. The melt's height is fixed by an assumed volume for each oxide, which the added thickness mostly repeats.", "note": "This is one small glass. Its step scatters from glass to glass by 0.6 to 1.2 V, depending on the layer, so only the mean of many is a prediction. A state's shares are as our DFT code divides it among the atoms, and another division would give other shares.", "caution": "Some of these results are doubtful; see the notes after them.", "zero_of_the_shifts": "The blank only adds HfO₂ to HfO₂, which should shift nothing, yet its vacuum step lies 0.26 ± 0.05 V from that of the stack with no layer, for an unknown cause. So the zero of these shifts is unsure by about that much, and those from the blank were mostly more negative than the measured ones. This layer's mean shift is negative from the blank and positive from the stack with no layer, so the calculation doesn't show which way it moves a threshold.", "threshold_shift_of_all_cells_V": {"mean": -0.204, "standard_error": 0.069, "cells": 127, "mean_from_the_stack_with_no_layer": 0.061}, "r2SCAN": {"vacuum_step_hafnia_less_silica_eV": -1.8, "slab_gap_eV": 4.307, "highest_filled_state_shares": {"O": 0.95, "Si": 0.03, "Hf": 0.0, "Dy": 0.02, "Ga": 0.0}, "lowest_empty_state_shares": {"O": 0.43, "Si": 0.0, "Hf": 0.53, "Dy": 0.01, "Ga": 0.02}, "threshold_shift_V": 0.111, "largest_force_left_eV_per_angstrom": 0.111, "dopants": {"Dy": {"effective_coordination_number": 5.93, "oxygen_bond_angstrom": 2.275, "share_of_its_oxygens_on_Si": 0.35, "share_of_its_oxygens_on_Hf": 0.7}, "Ga": {"effective_coordination_number": 3.71, "oxygen_bond_angstrom": 1.828, "share_of_its_oxygens_on_Si": 0.15, "share_of_its_oxygens_on_Hf": 0.69}}, "Si_O_Si_bridges": 44, "oxygens_on_one_Si": 8, "O_O_bonds": 0}, "structure_from_the_learned_potentials": {"cell_angstrom": [10.5, 10.5, 29.0], "elements": "O O O O O O O O O Si O O Si Si O Si Si Si O O O O O O O Si O O O O O Si O O O O O O O O O O Si Si Si O Si O O O Si O O O Si Si O O Si Si Si O Si O Si Si O O Si O Si Si O Hf O O O O O O O Hf Hf O O O Hf Hf O Hf O O O Hf Hf O Hf O O O Hf O O O O O O Hf O O O O Hf O O Hf O Hf Hf O O O O Hf O Hf O O O O O Hf O Hf Hf O Hf Hf O Hf O Hf O O Dy O O Ga O O O O Dy Ga O O Ga O Dy O O O Ga Dy", "tags": "10010001001010111010110111011000110111100011001000000010111011111011000022212112122111212112221111111212121121222111112212211211122222122122212211111111111111111111", "positions_angstrom": [[2.354, 2.784, 10.155], [7.977, 2.748, 6.914], [0.426, 9.484, 7.496], [2.951, 6.833, 11.723], [2.584, 2.646, 5.787], [4.185, 0.449, 6.248], [9.515, 9.741, 5.31], [1.501, 5.762, 9.796], [2.039, 4.202, 7.813], [7.746, 1.691, 8.11], [10.408, 10.242, 12.536], [6.371, 1.012, 7.653], [2.531, 1.274, 9.523], [0.568, 9.525, 5.87], [5.613, 5.857, 15.504], [5.332, 5.21, 9.766], [1.519, 6.164, 11.336], [9.56, 9.828, 8.284], [6.382, 10.369, 10.342], [1.297, 8.131, 5.373], [8.704, 6.314, 10.017], [4.055, 0.745, 9.686], [8.597, 4.931, 5.673], [8.319, 8.053, 11.843], [7.404, 2.204, 9.608], [2.057, 3.19, 11.725], [0.085, 3.268, 6.285], [1.912, 6.768, 15.299], [5.52, 6.561, 10.681], [8.351, 9.051, 7.529], [9.152, 0.88, 8.114], [5.559, 10.349, 6.906], [4.787, 0.575, 17.725], [0.255, 7.157, 11.484], [2.138, 6.81, 7.548], [1.546, 0.322, 10.423], [9.636, 8.967, 9.705], [5.943, 1.962, 11.927], [3.445, 2.919, 12.514], [9.245, 4.48, 8.256], [2.243, 1.184, 7.939], [7.773, 6.522, 7.624], [9.358, 7.667, 10.709], [4.439, 7.482, 11.52], [9.147, 3.828, 6.748], [1.614, 5.299, 5.49], [5.006, 3.232, 12.274], [8.038, 7.598, 5.287], [1.598, 0.23, 5.537], [6.657, 4.666, 8.883], [1.607, 3.85, 6.294], [4.051, 5.562, 8.806], [10.165, 6.702, 6.653], [6.602, 9.758, 5.766], [6.971, 1.286, 10.874], [1.216, 6.734, 6.213], [2.519, 10.474, 12.876], [5.008, 7.747, 13.027], [4.977, 9.904, 9.665], [2.69, 1.112, 6.37], [4.939, 4.397, 15.114], [1.48, 4.682, 12.061], [9.006, 0.467, 12.951], [4.282, 8.812, 10.62], [1.254, 0.486, 12.03], [8.066, 5.465, 8.804], [5.036, 4.112, 10.913], [8.366, 1.025, 11.603], [8.619, 6.443, 6.251], [5.19, 9.317, 8.138], [2.451, 5.576, 8.561], [8.099, 9.102, 5.917], [5.588, 4.008, 21.896], [4.118, 7.508, 23.283], [2.823, 2.261, 23.658], [8.556, 4.728, 15.063], [5.265, 9.258, 23.709], [6.822, 5.678, 20.037], [10.06, 0.856, 19.2], [8.118, 4.009, 21.706], [7.673, 4.588, 17.665], [6.705, 5.758, 22.186], [1.454, 2.261, 22.183], [4.322, 2.481, 19.512], [3.328, 4.59, 15.061], [4.372, 7.475, 17.583], [1.455, 9.26, 22.181], [0.535, 9.611, 18.58], [0.016, 2.258, 23.71], [3.365, 0.718, 19.43], [1.764, 2.31, 19.977], [2.824, 9.262, 23.656], [2.822, 5.764, 23.657], [4.118, 0.508, 23.286], [8.167, 4.117, 19.558], [7.378, 2.245, 19.89], [3.063, 3.959, 19.665], [10.443, 9.301, 16.593], [10.484, 5.908, 17.032], [7.164, 7.295, 17.801], [5.623, 9.202, 17.782], [2.868, 7.51, 21.698], [1.757, 9.26, 20.11], [5.263, 5.757, 23.708], [1.912, 0.652, 17.986], [8.072, 5.761, 23.662], [9.304, 5.997, 19.613], [8.817, 2.777, 15.486], [0.338, 4.01, 21.896], [6.851, 9.227, 20.074], [0.339, 7.51, 21.895], [0.016, 9.26, 23.709], [9.369, 7.509, 23.288], [10.051, 3.683, 18.939], [1.65, 5.797, 20.01], [1.61, 4.852, 16.008], [9.36, 8.924, 19.394], [0.552, 2.246, 17.943], [4.117, 4.007, 23.286], [8.118, 0.509, 21.704], [7.401, 10.237, 17.828], [8.074, 2.261, 23.663], [8.12, 7.508, 21.704], [8.545, 6.101, 16.421], [1.698, 7.908, 17.984], [6.706, 2.26, 22.188], [4.104, 5.683, 19.428], [4.203, 9.288, 19.416], [5.793, 9.011, 15.787], [2.868, 0.51, 21.7], [5.59, 0.51, 21.896], [9.371, 0.508, 23.287], [0.339, 0.509, 21.892], [1.453, 5.761, 22.182], [3.098, 7.566, 19.397], [5.265, 2.258, 23.713], [6.706, 9.259, 22.186], [8.158, 0.372, 19.566], [5.592, 7.508, 21.895], [9.368, 4.009, 23.29], [8.074, 9.262, 23.661], [7.991, 7.498, 19.641], [2.866, 4.01, 21.702], [0.015, 5.76, 23.711], [5.639, 5.586, 17.882], [8.418, 7.717, 15.324], [9.525, 1.468, 16.873], [5.396, 1.705, 16.362], [2.781, 9.302, 15.494], [0.396, 3.299, 15.96], [7.144, 1.678, 15.782], [9.326, 1.653, 13.998], [8.417, 10.093, 15.948], [3.154, 0.263, 14.514], [5.234, 3.589, 16.515], [4.196, 1.556, 14.99], [1.354, 8.271, 16.126], [5.531, 3.926, 13.661], [4.184, 7.574, 15.206], [2.035, 4.116, 17.845], [1.01, 2.093, 12.277], [7.994, 10.007, 13.764], [0.33, 5.425, 18.815], [7.211, 8.014, 13.556]]}, "structure_after_r2SCAN": {"cell_angstrom": [10.5, 10.5, 29.0], "elements": "O O O O O O O O O Si O O Si Si O Si Si Si O O O O O O O Si O O O O O Si O O O O O O O O O O Si Si Si O Si O O O Si O O O Si Si O O Si Si Si O Si O Si Si O O Si O Si Si O Hf O O O O O O O Hf Hf O O O Hf Hf O Hf O O O Hf Hf O Hf O O O Hf O O O O O O Hf O O O O Hf O O Hf O Hf Hf O O O O Hf O Hf O O O O O Hf O Hf Hf O Hf Hf O Hf O Hf O O Dy O O Ga O O O O Dy Ga O O Ga O Dy O O O Ga Dy", "tags": "10010001001010111010110111011000110111100011001000000010111011111011000022212112122111212112221111111212121121222111112212211211122222122122212211111111111111111111", "positions_angstrom": [[2.414, 2.783, 10.171], [7.977, 2.748, 6.914], [0.426, 9.484, 7.496], [2.966, 6.828, 11.707], [2.584, 2.646, 5.787], [4.185, 0.449, 6.248], [9.515, 9.741, 5.31], [1.516, 5.726, 9.81], [2.039, 4.202, 7.813], [7.746, 1.691, 8.11], [10.474, 10.2, 12.45], [6.371, 1.012, 7.653], [2.572, 1.282, 9.513], [0.568, 9.525, 5.87], [6.113, 5.943, 15.328], [5.333, 5.196, 9.743], [1.526, 6.157, 11.343], [9.56, 9.828, 8.284], [6.418, 10.354, 10.339], [1.297, 8.131, 5.373], [8.713, 6.308, 10.013], [4.097, 0.755, 9.674], [8.597, 4.931, 5.673], [8.31, 8.049, 11.836], [7.396, 2.215, 9.598], [2.107, 3.19, 11.735], [0.085, 3.268, 6.285], [1.928, 6.802, 15.019], [5.523, 6.532, 10.664], [8.351, 9.051, 7.529], [9.152, 0.88, 8.114], [5.559, 10.349, 6.906], [5.027, 0.586, 17.485], [0.259, 7.144, 11.477], [2.138, 6.81, 7.548], [1.595, 0.32, 10.398], [9.639, 8.964, 9.703], [5.964, 1.93, 11.917], [3.496, 2.983, 12.555], [9.245, 4.48, 8.256], [2.243, 1.184, 7.939], [7.773, 6.522, 7.624], [9.354, 7.665, 10.712], [4.455, 7.467, 11.484], [9.147, 3.828, 6.748], [1.614, 5.299, 5.49], [5.056, 3.228, 12.225], [8.038, 7.598, 5.287], [1.598, 0.23, 5.537], [6.657, 4.666, 8.883], [1.607, 3.85, 6.294], [4.051, 5.562, 8.806], [10.165, 6.702, 6.653], [6.602, 9.758, 5.766], [7.002, 1.278, 10.859], [1.216, 6.734, 6.213], [2.597, 10.441, 12.842], [5.056, 7.723, 12.97], [5.003, 9.905, 9.662], [2.69, 1.112, 6.37], [5.279, 4.556, 14.986], [1.508, 4.676, 12.086], [9.083, 0.435, 12.862], [4.296, 8.807, 10.6], [1.333, 0.463, 12.006], [8.066, 5.465, 8.804], [5.037, 4.062, 10.846], [8.431, 1.078, 11.558], [8.619, 6.443, 6.251], [5.19, 9.317, 8.138], [2.451, 5.576, 8.561], [8.099, 9.102, 5.917], [5.904, 4.047, 21.675], [4.434, 7.548, 23.062], [3.139, 2.301, 23.437], [8.84, 4.779, 14.806], [5.581, 9.297, 23.488], [7.115, 5.706, 19.813], [10.358, 0.886, 19.034], [8.434, 4.049, 21.485], [7.943, 4.58, 17.441], [7.021, 5.797, 21.966], [1.77, 2.3, 21.962], [4.593, 2.519, 19.249], [3.717, 5.048, 15.014], [4.561, 7.414, 17.365], [1.771, 9.299, 21.96], [0.812, 9.662, 18.395], [0.332, 2.297, 23.489], [3.662, 0.734, 19.181], [2.047, 2.351, 19.756], [3.14, 9.302, 23.435], [3.138, 5.803, 23.436], [4.434, 0.547, 23.065], [8.472, 4.156, 19.339], [7.669, 2.291, 19.675], [3.33, 3.986, 19.438], [10.722, 9.468, 16.404], [10.689, 5.88, 16.794], [7.331, 7.354, 17.629], [5.85, 9.174, 17.473], [3.184, 7.549, 21.478], [2.07, 9.304, 19.881], [5.579, 5.797, 23.488], [2.181, 0.702, 17.766], [8.389, 5.8, 23.442], [9.565, 6.079, 19.345], [9.011, 2.849, 15.358], [0.654, 4.05, 21.676], [7.154, 9.296, 19.888], [0.655, 7.55, 21.675], [0.333, 9.299, 23.488], [9.685, 7.549, 23.068], [10.365, 3.758, 18.781], [1.922, 5.837, 19.799], [1.792, 4.89, 15.776], [9.617, 8.972, 19.143], [0.822, 2.296, 17.779], [4.433, 4.047, 23.066], [8.434, 0.549, 21.483], [7.618, 10.238, 17.592], [8.391, 2.301, 23.443], [8.436, 7.548, 21.484], [8.73, 6.12, 16.177], [1.873, 7.872, 17.782], [7.022, 2.299, 21.968], [4.379, 5.712, 19.288], [4.479, 9.283, 19.142], [5.916, 8.95, 15.516], [3.184, 0.549, 21.479], [5.906, 0.549, 21.676], [9.687, 0.548, 23.066], [0.656, 0.549, 21.672], [1.77, 5.801, 21.962], [3.35, 7.574, 19.162], [5.581, 2.298, 23.492], [7.022, 9.299, 21.965], [8.42, 0.42, 19.312], [5.908, 7.548, 21.674], [9.684, 4.048, 23.069], [8.39, 9.301, 23.44], [8.24, 7.567, 19.428], [3.182, 4.049, 21.481], [0.332, 5.799, 23.49], [5.912, 5.608, 17.754], [8.685, 7.824, 15.239], [9.649, 1.63, 16.833], [5.599, 1.777, 16.169], [3.006, 9.235, 15.383], [0.68, 3.271, 15.739], [7.337, 1.786, 15.611], [9.493, 1.518, 14.011], [8.725, 10.218, 15.755], [3.368, 0.208, 14.426], [5.441, 3.674, 16.35], [4.377, 1.556, 14.83], [1.491, 8.284, 15.925], [5.694, 3.987, 13.527], [4.239, 7.411, 15.048], [2.292, 4.201, 17.613], [1.092, 2.065, 12.29], [8.029, 10.024, 13.664], [0.61, 5.522, 18.584], [7.241, 8.023, 13.609]]}, "notes_on_the_results": {"known_limit": "Where our DFT code holds a lanthanide's 4f shell in the core, it uses pslibrary's PAW files with an added f projector. That projector was set by agreement with VASP, so a repeat in VASP isn't wholly independent. "}, "run_times": ["melt and quench of 2 cells with the learned potential PET-MAD, 64 runs (164 atoms): 2,379 to 7,115 s each on 4 vCPUs (AMD EPYC, Intel Xeon).", "r²SCAN relaxation in our DFT code, 128 runs (164 atoms): 133 to 1,207 s each on 16 vCPUs (AMD EPYC, Intel Xeon).", "HSE06 single point in our DFT code, 4 runs (164 atoms): 446 to 975 s each on 16 vCPUs (AMD EPYC, Intel Xeon)."]}